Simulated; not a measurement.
{"formula": "SiTe3", "space_group": "Pnma", "property": "Bader charges", "method": {"name": "r²SCAN+rVV10, with Bader's analysis of the density", "program": "our DFT code", "known_error": "In our tests on over 100 crystals, our DFT code's and VASP's mean charges of an element differed by 0.01 e in the median, and by about 0.3 e at most, in perchlorates, where our DFT code's match a calculation with all the electrons."}, "notes": ["Sites are numbered by element in the order of the structure's list, and are given only where an element's atoms differ by 0.05 e or more.", "A Bader charge is not an oxidation state: in a salt it's usually smaller, and in an alloy it also counts how the atoms share the space.", "Our own script averages the atoms' charges, and gives any maximum of the density on a bond between two like atoms of a non-metal or metalloid to those atoms.", "Electrons between the atoms, as in an electride, count as an atom's unless the density has a maximum there.", "The values leave out spin–orbit coupling."], "caution": "The crystal's structure or ground state is in some doubt; see the notes after the results.", "values": {"mean_charges_e": {"Si": 0.82, "Te": -0.27}, "charges_of_unlike_sites_e": {"Te1": -0.45, "Te2": -0.19}, "mean_basin_volumes_Å3": {"Si": 15.9, "Te": 39.1}}, "structure": {"cell": {"a": 6.456, "b": 11.274, "c": 7.327}, "sites": [["Si", "4c", 0.0143, 0.25, 0.0864], ["Te", "4c", 0.1206, 0.25, 0.4176], ["Te", "8d", 0.1395, 0.0719, 0.9069]], "relaxed_in": "r²SCAN+rVV10", "starting_structure": "a calculated one from the Alexandria database"}, "ground_state": {"method": "r²SCAN+rVV10", "program": "our DFT code", "energy_above_hull_meV_per_atom": 73, "magnetic_order": "none"}, "notes_on_the_results": {"notes": ["The remaining notes are on the crystal's structure and ground state.", "The ground state's bands, in r²SCAN+rVV10, touch or overlap only slightly, and that functional can close a real gap."]}, "run_times": {"this_property": ["Our DFT code, r²SCAN+rVV10 single point with Bader charges (16 atoms, 90 k-points): 14 s on 16 vCPUs (AMD EPYC)."]}}